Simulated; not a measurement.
{"formula": "SrIrO3", "space_group": "C2/c", "property": "orbital make-up of the electronic states", "method": {"name": "r²SCAN, with Löwdin's projections of the states", "program": "our DFT code", "known_error": "In our tests on 61 crystals, our DFT code and VASP agreed within 0.05 eV on a centre and 1 point on a share nine times in ten, but another choice of orbitals often changes a share by 10 to 60% of itself, and typically moves a centre by 0.1 eV, or by 0.3 for an early metal's d and 0.7 for a metal's p."}, "notes": ["Our DFT code projects the states on free atoms' orbitals, made orthogonal by Löwdin's method, and our own script averages over energy, so counts and shares are approximate.", "A shell's centre is the mean energy of the middle 80% of its filled states, over all its element's atoms, and its marks are the means around their 10% and 90% points. Its count includes its share of the bonds, so a formally empty shell has one too.", "What a shell has below the lowest energy that is counted, as in the 2s bands of N, O and F, is left out, so its count can be short.", "Energies are from the Fermi level, and states are counted down to −12 eV. A shell may have gaps between its marks, so its centre is a mean and needn't be a level. Weight in a distant band can pull a mark far out, and the centre too.", "Densities of states are of both spins, and are converged to about 5%, except beside narrow peaks and in dips. Those at the Fermi level are averaged over about 0.1 eV, so beside a steep edge they take in its tail.", "The rest of the states lies in shells that aren't named, such as most elements' outer s, or in no orbital, as between the atoms. Most metals' empty p shells aren't projected on, so their neighbours' counts and shares take in part of that weight.", "The empty d shell of Sr is projected on for the shares, and not for the counts.", "The d shell of Sr is wide enough to take in part of the neighbours' states, so its weight at the Fermi level can be too high.", "These states are calculated without spin–orbit coupling, which would split Ir 5d.", "The remaining notes are on the crystal's structure and ground state.", "A real form can lie above another if it is made at high pressure or temperature. DFT can also misrank two forms, as r²SCAN puts rutile above anatase, and hcp Co above bcc.", "Without a U, r²SCAN can turn an insulating oxide or halide with moments into a metal.", "r²SCAN can give a metal moments that are too large, or that the real one lacks, and can choose the wrong order."], "caution": "The crystal's structure or ground state is in some doubt; see the notes after the results.", "structure": {"cell": {"a": 5.611, "b": 9.57, "c": 14.217, "beta": 93.39}, "sites": [["Sr", "4e", 0, 0.0076, 0.25], ["Sr", "8f", 0.0155, 0.3338, 0.6004], ["Ir", "4a", 0, 0, 0], ["Ir", "8f", 0.0209, 0.3359, 0.1538], ["O", "4e", 0, 0.4952, 0.25], ["O", "8f", 0.077, 0.1489, 0.0941], ["O", "8f", 0.1738, 0.0941, 0.9], ["O", "8f", 0.1971, 0.4031, 0.455], ["O", "8f", 0.2311, 0.2643, 0.2645]], "relaxed_in": "r²SCAN", "starting_structure": "a calculated one from the Materials Project"}, "values": {"filled_shells": {"Ir 5d": {"electrons_per_atom": 6.7, "centre_eV": -3.69, "lower_mark_eV": -7.3, "upper_mark_eV": -0.4}, "O 2p": {"electrons_per_atom": 5.0, "centre_eV": -4.35, "lower_mark_eV": -7.1, "upper_mark_eV": -1.5}}, "states_at_the_fermi_level_per_eV_per_atom": 0.4, "mean_states_per_eV_per_atom_in_ranges_from_the_fermi_level": {"−1.5 to 0 eV": 0.56, "−0.3 to 0 eV": 0.57, "0 to 0.3 eV": 0.26, "0 to 1.5 eV": 0.13}, "shares_at_the_fermi_level_percent": {"Ir 5d": 62, "O 2p": 33, "Sr 4d": 2, "the rest": 2}, "states_at_the_fermi_level_per_eV_per_atom_of_its_element": {"Sr 4d": 0.042, "Ir 5d": 1.26, "O 2p": 0.22}}, "ground_state": {"method": "r²SCAN", "program": "our DFT code", "energy_above_hull_meV_per_atom": 36, "magnetic_order": "ferromagnetic", "kind_of_order_is_decided_in_this_method": false}, "notes_on_the_results": {"notes": ["Within 1.5 eV of the Fermi level the density of states, per eV and atom and averaged over about 0.1 eV, is highest (0.77) at −0.45 eV. It stays above half of that from −1.38 to +0.03 eV. Within 1.5 eV of the Fermi level it is lowest (0.000) at +1.35 eV.", "The remaining notes are on the crystal's structure and ground state.", "The crystal lies 36 meV per atom above another structure of this formula, one built by analogy with a form of CaIrO₃, in space group Cmcm.", "The magnetic order is undecided, since the lowest states are too close to rank with confidence.", "The moments vanish in a run with spin–orbit coupling, so the magnetic order that is given may exist only without it."]}, "run_times": {"this_property": ["Our DFT code, r²SCAN single point with density of states, 2 runs (30 atoms, 192 k-points, 980-point k-mesh for the density of states, spin-polarised): 7.5 to 11 min each on 16 vCPUs (AMD EPYC).", "Of these, the runs added for the analysis of the shells used 2.0 vCPU-hours.", "Of these, the runs added for the analysis of the Fermi level used 2.9 vCPU-hours."]}}